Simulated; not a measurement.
{"formula": "Sc2NiIrAl4", "space_group": "Amm2", "property": "surface energy and work function", "of": {"face": "(0 0 1)", "terminations": ["Sc, with 2 Al at 0.72 Å beneath it as cut", "Sc, with 2 Al at 0.78 Å beneath it as cut"]}, "method": {"name": "r²SCAN on a slab", "program": "dft", "known_error": "In our r²SCAN tests, work functions were 0.2 eV too low on average and up to 0.7 (37 faces of 16 crystals), and five elements' mean surface energies within 21% of measurement; compounds' are untested."}, "notes": ["The slab has no spin, so any moment that Ni would take up at the face is left out.", "The surface stress is rough: in our test on one face of a metal, it went from 0.8 to 1.9 N/m with the mesh and the thickness.", "The slab's two sides differ, so its energy and stress are their means, and any pair of numbers is in the order of the terminations.", "The slab is bare and stoichiometric. A learned potential (PET-OMat) chose its cut and starting positions, from which r²SCAN relaxed it, with its middle held. A reconstruction may have been missed, and no other thickness was tried.", "The values leave out spin–orbit coupling."], "structure": {"cell": {"a": 6.84, "b": 4.047, "c": 9.549}, "sites": [["Sc", "2a", 0, 0, 0], ["Sc", "2b", 0.5, 0, 0.137], ["Ni", "2a", 0, 0, 0.276], ["Ir", "2b", 0.5, 0, 0.8544], ["Al", "4c", 0.191, 0, 0.7125], ["Al", "4c", 0.2945, 0, 0.4183]], "relaxed_in": "r²SCAN", "starting_structure": "a calculated one from the Open Quantum Materials Database", "slab": {"atoms": 24, "thickness_A": 14.3, "surface_cell": {"a": 4.05, "b": 6.84, "gamma": 90.0}}}, "values": {"mean_surface_energy_J_per_m2": 1.48, "work_function_eV": [3.1, 3.3], "mean_tensile_surface_stress_averaged_over_directions_N_per_m": -0.2, "outer_atoms_move_out_from_slab_middle_A": [{"Sc": -0.25}, {"Sc": -0.3}]}, "ground_state": {"method": "r²SCAN", "program": "dft", "energy_above_hull_meV_per_atom": 40, "magnetic_order": "none"}, "notes_on_the_results": {"notes": ["The cut breaks 28.9 Sc–Al (3.15 to 3.23 Å), 7.2 Al–Al (2.90 Å), 7.2 Sc–Sc (3.66 Å), 3.6 Sc–Ir (2.70 Å) and 3.6 Sc–Ni (2.64 Å) bonds per nm², for the two new faces together."]}, "run_times": {"this_property": ["The learned potential PET-OMat, first guess at the structure, which DFT may not use (8 atoms): 10 s on 4 vCPUs (AMD EPYC).", "The learned potential PET-OMat, screening and relaxations of candidate slabs, 3 runs (at most 112 atoms): from 28 s (1 face) to 2.9 min (13 faces) on 16 vCPUs, summing to 4.0 min.", "r²SCAN relaxation in a fixed cell, 5 runs (cell with vacuum): from 25 s (16 atoms, 81 k-points, 4 steps) to 1.9 min (48 atoms, 27 k-points, 6 steps) on 16 vCPUs (Intel Xeon), summing to 5.1 min.", "r²SCAN single point, 10 runs: from 20 s (8 atoms, 1,568 k-points) to 2.2 min (48 atoms, 56 k-points, cell with vacuum) on 16 vCPUs, summing to 9.6 min.", "Together these used 5.0 vCPU-hours.", "These runs were for 5 cuts of its faces together."]}}